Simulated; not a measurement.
{"formula": "K4Au3I", "space_group": "R-3m", "property": "refractive index and optical absorption", "method": {"name": "r²SCAN by independent particles, moved to HSE06's gap, without excitons, local fields, phonons or spin–orbit coupling", "program": "dft", "known_error": "In our tests on 54 crystals with direct gaps over 1.2 eV, it missed the refractive index measured below the gap by 3% on average, while Abbe numbers were about a quarter too high, and absorption near the edge was often only half the measured."}, "notes": ["If p, d or f levels of Au and I form a band edge, spin–orbit coupling mixes them, which can brighten a weak or forbidden transition, though not one that parity forbids, and can shrink the spread between polarisations.", "The onsets share the error of HSE06's gap. In our tests on 150 semiconductors to which it gave 1 to 4 eV, HSE06 missed the measured gap by 0.3 eV on average, and was up to about 1 eV too narrow in ionic ones.", "Coordinates of k are in the reciprocal axes of the conventional cell.", "The remaining notes are on the crystal's structure and ground state.", "In an intermetallic compound, boride, carbide or silicide of a transition metal, the gap in r²SCAN can be too wide as well as too narrow."], "caution": "Some of these results are doubtful; see the notes after them.", "structure": {"cell": {"a": 5.634, "c": 28.769}, "sites": [["K", "6c", 0, 0, 0.1188], ["K", "6c", 0, 0, 0.3729], ["Au", "3a", 0, 0, 0], ["Au", "6c", 0, 0, 0.2577], ["I", "3b", 0, 0, 0.5]], "relaxed_in": "r²SCAN", "starting_structure": "a calculated one from the Alexandria database"}, "values": {"refractive_index_at_long_wavelengths": 2.36, "electronic_permittivity": 5.59, "refractive_index_at_589_nm": 2.72, "refractive_index_at_589_nm_by_polarisation": {"across c": 2.73, "along c": 2.69}, "birefringence_at_long_wavelengths": 0.015, "birefringence_at_589_nm": 0.041, "abbe_number": null, "onset_of_direct_absorption_at_1_per_μm_eV": 2.44, "onset_above_band_gap_eV": 1.25, "onset_of_direct_absorption_at_10_per_μm_eV": 2.8, "direct_absorption_at_589_nm_per_μm": 0, "efficiency_of_an_ideal_solar_cell_0.5_μm_thick_by_direct_absorption_percent": 5.4}, "ground_state": {"method": "r²SCAN", "program": "dft", "energy_above_hull_meV_per_atom": 52, "magnetic_order": "none"}, "notes_on_the_results": {"notes": ["Every transition is moved up by 0.11 eV, which makes the least direct gap 2.34 eV, as in HSE06. The band gap in HSE06 is 1.19 eV, and without phonons nothing is absorbed between the two.", "The transition across r²SCAN's least direct gap, at the zone-boundary point k = (0.5, 0, 0.5), is weak: its Kane energy 2|p|²/m is 0.63 eV, as a mean over polarisations (0.80 across c and 0.29 along c). The first transition at that point whose mean Kane energy is 1 eV or more lies 0.64 eV higher.", "Some polarisation reaches 1 per μm at 2.40 eV, and at 2.65 eV all of them do, a spread of 0.25 eV. By axis, it is first reached at 2.40 eV across c and 2.65 eV along c.", "Up to 9 eV, the mean ε₂, smoothed by 0.1 eV, has peaks of 12 at 3.5 eV, 4.4 at 5.1 eV and 2.8 at 8.3 eV.", "The mean index rises by 0.4673 from 656 to 486 nm, for an Abbe number of 3.7, which doesn't count, since the crystal absorbs at or near those wavelengths.", "Sunlight (AM1.5G) offers 40.5 mA/cm² above the band gap of 1.19 eV, of which a film 500 nm thick on a mirror, with no reflection at its front, absorbs 6.9 by direct transitions. With only the radiative loss of a perfect absorber with that gap, a film's efficiency would be 5.4%. With so indirect a gap a real film also absorbs with a phonon's help, as silicon does, and could be far more efficient.", "Spin–orbit coupling, which is left out, narrows the least direct gap by 0.16 eV, and may move the onsets by as much."]}, "run_times": {"this_property": ["HSE06 single point with band energies (8 atoms, 64 k-points, bands at 3 k-points): 37 s on 16 vCPUs (Intel Xeon).", "r²SCAN single point with independent-particle optics (8 atoms, 64 k-points, 101 bands, k·p interpolation between the k-points): 38 s on 4 vCPUs (Intel Xeon).", "r²SCAN single point with independent-particle optics (8 atoms, 64 k-points, 1 k-point for the optics, 17 empty bands): 14 s on 4 vCPUs (Intel Xeon).", "Together these used 13 vCPU-minutes."]}}